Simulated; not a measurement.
{"formula": "Ti2Co12P7", "space_group": "P-6", "property": "magnetic moments under pressure", "method": {"name": "r²SCAN, from cells of slightly less and more volume with the shape and atoms relaxed, at 0 K", "program": "dft", "known_error": "In our tests of r²SCAN on three strongly magnetic metals, the net moment's fall with pressure was within 12% of the measured one in two of them, but three times too small in YFe₂, and in 29 crystals whose d ln m/d ln V was 1 or more, another meta-GGA found no magnetic order in half, and typically differed by a factor of two in the rest."}, "notes": ["The remaining notes are on the crystal's structure and ground state.", "r²SCAN can give a metal moments that are too large, or that the real one lacks, and can choose the wrong order."], "values": {"log_moment_slope_with_log_volume": 1.09, "hydrostatic_bulk_modulus_GPa": 231}, "structure": {"cell": {"a": 8.781, "c": 3.477}, "sites": [["Ti", "1a", 0, 0, 0], ["Ti", "1d", "1/3", "2/3", 0.5], ["Co", "3j", 0.1038, 0.3978, 0], ["Co", "3j", 0.3902, 0.2145, 0], ["Co", "3k", 0.0526, 0.772, 0.5], ["Co", "3k", 0.5338, 0.1016, 0.5], ["P", "1e", "2/3", "1/3", 0], ["P", "3j", 0.0825, 0.6285, 0], ["P", "3k", 0.2537, 0.0428, 0.5]], "relaxed_in": "r²SCAN", "starting_structure": "a calculated one from the Materials Project"}, "ground_state": {"method": "r²SCAN", "program": "dft", "energy_above_hull_meV_per_atom": 0, "magnetic_order": "ferromagnetic"}, "notes_on_the_results": {"notes": ["With 2% less and more volume (steps of 0.02 in ln V), and the shape and atoms relaxed, in the same magnetic order, the pressure changes by +4.84 and −4.40 GPa, which is a bulk modulus of 231 GPa. Each 1% of volume changes a by 0.30% and c by 0.40%.", "The integral of the spin density's size, which is 0.45 μB per atom, changes by −2.06% when squeezed and by +2.29% when stretched, so d ln m/d ln V is 1.09. The net moment changes by −0.119 and +0.139 μB per formula unit."]}, "run_times": {"this_property": ["r²SCAN relaxation in a fixed cell, 5 runs (21 atoms, 504 k-points, spin-polarised): from 70 s (1 step) to 3.6 min (4 steps) on 16 vCPUs (AMD EPYC), summing to 11 min."]}}